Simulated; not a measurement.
{"formula": "Mn5Rh6As", "space_group": "Immm", "property": "electric field gradients and quadrupole couplings", "method": {"name": "r²SCAN", "program": "dft", "known_error": "In our tests on 74 crystals, none a known magnet or with a U, 83 quadrupole couplings lay typically 10% from the measured ones, but small ones can be far off, and in four salts with nearly degenerate d orbitals Fe's Mössbauer splittings were mostly 1.6 to 3 times too large."}, "notes": ["The gradients are for atoms at rest. Vzz is the tensor's principal value of largest size. A coupling is the size of eQVzz/h, for the isotope's tabulated quadrupole moment Q (Stone, IAEA, INDC(NDS)-0833, 2021). A site's number counts its element's sites in the structure's order.", "The gradients are those of the magnetic state, whose order, uneven filling of the orbitals or slight distortion can give a site a gradient or an asymmetry that the structure's symmetry forbids. Where it makes a site's atoms differ, the largest is given. An NQR line leaves out the hyperfine field of that order, which would split it.", "The remaining notes are on the crystal's structure and ground state.", "r²SCAN can give a metal moments that are too large, or that the real one lacks, and can choose the wrong order.", "r²SCAN's large moments on Mn made several metals' volumes over 5% too large in our tests."], "structure": {"cell": {"a": 4.29, "b": 6.059, "c": 12.872}, "sites": [["Mn", "2a", 0, 0, 0], ["Mn", "4i", 0, 0, 0.3265], ["Mn", "4j", 0.5, 0, 0.1657], ["Rh", "4h", 0, 0.2402, 0.5], ["Rh", "8l", 0, 0.2552, 0.1632], ["As", "2d", 0.5, 0, 0.5]], "relaxed_in": "r²SCAN", "starting_structure": "a calculated one from the Alexandria database"}, "values": {"sites": {"Mn1": {"Vzz_1e21_V_per_m2": 4.07, "asymmetry": 0.03, "isotope": "55Mn", "quadrupole_coupling_size_MHz": 32.5, "highest_NQR_line_MHz": 9.74}, "Mn2": {"Vzz_1e21_V_per_m2": -1.57, "asymmetry": 0.3, "isotope": "55Mn", "quadrupole_coupling_size_MHz": 12.5, "highest_NQR_line_MHz": 3.69}, "Mn3": {"Vzz_1e21_V_per_m2": 0.24, "asymmetry": 0.6, "isotope": "55Mn", "quadrupole_coupling_size_MHz": 1.92, "highest_NQR_line_MHz": 0.542}, "Rh1": {"Vzz_1e21_V_per_m2": -3.2, "asymmetry": 0.37}, "Rh2": {"Vzz_1e21_V_per_m2": 2.73, "asymmetry": 0.47}, "As": {"Vzz_1e21_V_per_m2": -1.11, "asymmetry": 0.24, "Vzz_axis": "along c", "isotope": "75As", "quadrupole_coupling_size_MHz": 8.36, "highest_NQR_line_MHz": 4.22}}}, "ground_state": {"method": "r²SCAN", "program": "dft", "energy_above_hull_meV_per_atom": 0, "magnetic_order": "ferromagnetic"}, "notes_on_the_results": {"notes": ["By Löwdin's projections, As's p orbital along the axis of Vzz holds 1.20 electrons, and the two across it 1.19 each on average. These counts move charge from anions to cations, so they compare only between sites with like neighbours, and to about 0.03 electron. In our tests an imbalance of under 0.2 electron followed the gradient poorly.", "At Mn1, Mn2, Mn3, Rh1 and Rh2, a coarser mesh of k-points may change the gradient by up to a quarter, or by 0.04 × 10²¹ V/m² where it is small."]}, "run_times": {"this_property": ["r²SCAN single point with electric field gradients, 2 runs (12 atoms, spin-polarised): 17 s (540 k-points) and 64 s (1,125 k-points) on 16 vCPUs (AMD EPYC).", "r²SCAN single point (12 atoms, 576 k-points, spin-polarised): 34 s on 16 vCPUs (AMD EPYC).", "Together these used 31 vCPU-minutes."]}}